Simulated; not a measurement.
{"formula": "SrAu4Ga2Al", "space_group": "R-3m", "property": "relaxed structure and formation energy", "method": {"name": "r²SCAN", "program": "our DFT code", "known_error": "On alloys and other crystals with few anions or none in our tests, it missed measured formation enthalpies by 0.05 eV per atom and volumes by 1.5% on average. Its competing phases and elements may have used any of our builds. Put on one zero, their energies agreed within 0.13 meV per atom in nine of ten, but about one magnetic run in fifty ended in another state."}, "notes": ["A learned potential took the relaxation's first steps, and DFT finished it. No distortion of lower symmetry was looked for, except any that an order of spins or orbitals brings, so the crystal may be unstable against one.", "The values with spin–orbit coupling rest on a further run, with no atom moved. All the others leave it out. In our tests on six compounds, our DFT code and VASP differed by 0.01 eV per atom on average in the coupling's effect on the formation energy.", "The hull is built from a list of measured and predicted phases of these elements, in the same method. Most of those were relaxed by a learned potential and then loosely by DFT, which in a few left the potential's cell as it was.", "In our tests the cohesive energies of 22 transition metals missed by 0.4 eV per atom on average, and a compound carries its elements' errors in proportion.", "The states at the Fermi level are averaged over about 0.1 eV.", "A label such as Au1 counts that element's sites, in the structure's order.", "The formation energy is relative to fcc Sr (ferromagnetic in r²SCAN, unlike the real metal; the moments lower that metal by about 8 meV per Sr atom), fcc Au, α-Ga and fcc Al.", "Our list of phases has no other structure of this formula, so none was compared."], "caution": "Some of these results are doubtful; see the notes after them.", "values": {"formation_energy_eV_per_atom": -0.448, "energy_above_hull_meV_per_atom": 86, "cohesive_energy_eV_per_atom": 3.54, "band_gap_eV": 0.0, "states_at_fermi_level_per_eV_per_atom": 0.28, "unenhanced_sommerfeld_coefficient_mJ_per_K2_per_mol_of_atoms": 0.66, "density_g_per_cm3": 10.72, "volume_Å3_per_atom": 20.17, "magnetic_order": "none", "formation_energy_with_spin_orbit_eV_per_atom": -0.46, "band_gap_with_spin_orbit_eV": 0.0, "states_at_fermi_level_with_spin_orbit_per_eV_per_atom": 0.29, "dimensions_of_bonding": 3, "is_polar": false, "nearest_neighbours_Å": {"Au–Ga": 2.57, "Au–Al": 2.62, "Sr–Au": 3.32}, "neighbours": {"Sr": "6 Au at 3.32 Å and 6 Ga at 3.46 Å", "Au1": "3 Al at 2.67 Å, 6 Au (3 at 2.95 and 3 at 3.19 Å) and 4 Ga (3 at 3.06 and 1 at 3.12 Å)", "Au2": "3 Ga at 2.57 Å, 1 Al at 2.62 Å, 3 Au at 3.19 Å and 3 Sr at 3.32 Å", "Ga": "7 Au (3 at 2.57, 3 at 3.06 and 1 at 3.12 Å) and 3 Sr at 3.46 Å", "Al": "8 Au (2 at 2.62 and 6 at 2.67 Å) [cube]"}, "shortest_distances_of_other_pairs_Å": {"Ga–Al": 3.51}, "lowest_mixture_of_other_formulas": [{"formula": "Sr2Au6Ga3", "space_group": "R-3c", "share_of_atoms": 0.458, "formation_energy_eV_per_atom": -0.605, "structure_is_from": "the Materials Project"}, {"formula": "SrAu3Ga3", "space_group": "Pmmn", "share_of_atoms": 0.292, "formation_energy_eV_per_atom": -0.53, "structure_is_by_analogy": true}, {"formula": "Au7Al4", "space_group": "P2_1/m", "share_of_atoms": 0.138, "formation_energy_eV_per_atom": -0.349, "structure_is_from": "our own calculations"}, {"formula": "AuAl2", "space_group": "Fm-3m", "share_of_atoms": 0.113, "formation_energy_eV_per_atom": -0.483, "structure_is_from": "the Materials Project"}], "energy_above_that_mixture_meV_per_atom": 86}, "structure": {"cell": {"a": 4.442, "c": 28.32}, "sites": [["Sr", "3a", 0, 0, 0], ["Au", "6c", 0, 0, 0.141], ["Au", "6c", 0, 0, 0.4075], ["Ga", "6c", 0, 0, 0.2512], ["Al", "3b", 0, 0, 0.5]], "relaxed_in": "r²SCAN", "before_relaxation": {"source": "a calculated one from the Alexandria database", "space_group": "R-3m", "cell": {"a": 4.514, "c": 28.219}, "sites": [["Sr", "3a", 0, 0, 0], ["Au", "6c", 0, 0, 0.1419], ["Au", "6c", 0, 0, 0.4059], ["Ga", "6c", 0, 0, 0.2503], ["Al", "3b", 0, 0, 0.5]]}}, "notes_on_the_results": {"notes": ["In a separate calculation of its elastic constants at 0 K, a strain lowered the structure's energy, so it came out mechanically unstable. These values are for it undistorted.", "No lower state came from starting with parallel spins."]}, "run_times": {"relaxation_and_ground_state": ["The learned potential PET-MAD, first guess at the structure, which DFT may not use (8 atoms): 13 s on 4 vCPUs (Intel Xeon).", "Our DFT code, r²SCAN single point, 5 runs (8 atoms): from 8 s (50 k-points, spin-polarised) to 20 s (722 k-points) on 4 vCPUs (AMD EPYC), summing to 68 s.", "Our DFT code, r²SCAN relaxation, 2 runs (8 atoms): 10 s (338 k-points, 5 steps) and 11 s (722 k-points, 4 steps) on 16 vCPUs (AMD EPYC).", "Our DFT code, r²SCAN single point with band energies (8 atoms, 338 k-points, bands at 156 k-points): 11 s on 16 vCPUs (AMD EPYC).", "Our DFT code, r²SCAN single point with density of states (8 atoms, 121 k-points, 968-point k-mesh for the density of states): 16 s on 4 vCPUs (AMD EPYC).", "Our DFT code, r²SCAN+SOC single point with density of states (8 atoms, 121 k-points, 968-point k-mesh for the density of states): 17 s on 16 vCPUs (AMD EPYC).", "Together these used 20 vCPU-minutes."]}}